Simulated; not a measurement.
{"step": "NH3* → NH2* + H*", "face": "NiSi₂(111)", "about": "Part of a network of reactions for the thermal atomic layer deposition of NiSi2 on itself. The slab was cut from the crystal at rev-vdW-DF2's lattice (a = 5.437 Å), and is 10.9 Å thick, with its lowest 50% of atoms held and Si outermost. In rev-vdW-DF2 it had the lowest surface energy of 18 endings of 9 low-index faces that aren't polar, each in its smallest cell, at chemical potentials midway between those of the film's equilibria with its two neighbouring solids. In rev-vdW-DF2's tests of this slab with Cl, CO and an adatom, a finer k-mesh than the energies' moved an energy of adsorption by up to 0.02 eV (2.5%), a wider cell (where the site was the same) by 0.009 eV (1.1%), and more held layers by 0.01 eV (1.2%), where the percentages are of those energies' mean size.", "method": "Plane-wave PAW DFT in our DFT code. rev-vdW-DF2 made the structures and vibrations, from starts that learned potentials proposed, and r²SCAN+rVV10, optB88-vdW and RPBE are single points on those structures. optB88-vdW is close kin to rev-vdW-DF2, so their agreement shows little, and RPBE has no dispersion, so it binds large fragments too weakly. A star marks what is adsorbed. Each fragment is alone in its cell on a clean face, where a film that grows is crowded and rough. Energies are electronic, with no zero-point energy unless they say so. The slab is Ni36Si72, with its lowest 54 atoms held, in a cell of 1.15 nm² by 27.5 Å, with a dipole correction. Its k-mesh is 2×2 shifted for structures and 3×3 shifted for energies, which are extrapolated from a Gaussian smearing of 0.2 eV. Each energy had a search for lower electronic states. rev-vdW-DF2's also tested for a magnet, and the other methods have spin only where it found one. Wavenumbers are with the slab held still, so by the reduced mass the stretch of a bond to one of its atoms is too low, by up to about half where that atom is much the lighter. Reactants and products are each at their lowest found, and apart, from runs that aren't among those timed here. Free molecules and solids were relaxed in rev-vdW-DF2 too, in cells and meshes of their own, and each method has one cutoff for them and the slab. Atoms count as bonded within 1.22 times the sum of their covalent radii plus 0.1 Å, and hollows of different stacking aren't told apart.", "search": "The learned potential PET-MAD began 18 scans and 40 guesses with the bonds half made, and refined the lowest, which it also tried at 24 other places. Another learned potential climbed from 32 copies of the lowest tops. DFT tried 1 of the lowest paths, and a lower one may exist. Moves between sites and conformers are taken to be faster than the step. One calculator jumped between all these structures, which is the likely cause of any warning on its trajectory's energy.", "known_errors": ["Against 15 barriers of small molecules on Ru, Rh, Ir and NiAl, derived from measurements (three are those of functionals that match molecular beams, one of them RPBE), the mean absolute error was 0.41 eV (46% of the mean size) in rev-vdW-DF2, 0.50 (55%) in r²SCAN+rVV10, 0.35 (39%) in optB88-vdW and 0.16 (18%) in RPBE. On average rev-vdW-DF2 put the 7 from the gas 0.56 eV (77%) too low, the 5 splittings on the surface 0.29 eV (31%) too low and the 3 recombinations 0.28 eV (22%) too high. In rev-vdW-DF2, 29 differences between them of over 0.2 eV (0.87 on average) were 58% off, and 86% had the right sign. So rev-vdW-DF2 missed our pass mark (0.2 eV and 25%, with differences under 50% off and 85% right in sign). RPBE met it. Trends between faces are barely tested. No measured case had a halogen, a precursor or a large ligand, or was on Mo or a silicide.", "A random 162 steps were searched again on PET-MAD alone, about three times as hard and from another seed. In rev-vdW-DF2 its top was over 0.1 eV lower (about 14% of a typical barrier) in 24, and that much higher in 11. Only 10 of the lower ones were converged saddles that lead to the products, and those were at most 0.5 eV lower.", "As a test of the program alone, VASP made r²SCAN+rVV10 single points on the same structures for 1099 steps of smaller fragments without spin. Its barriers differed from our DFT code's by a mean 0.004 eV (0.6% of their mean size), and by at most 0.03."], "outcome": "The top is a saddle that was converged on DFT's forces, with a negative curvature along its mode. DFT relaxations from its two sides gave the structures before and after it. Those could stop at 0.05 eV/Å, so either may be a shelf and no true minimum.", "top_above_the_reactants_eV": {"rev-vdW-DF2": 0.86, "r²SCAN+rVV10": 0.94, "optB88-vdW": 0.84, "RPBE": 0.94, "range": "0.10 eV, 11% of their mean size (0.10 eV without RPBE)"}, "top_above_the_free_molecule_eV": {"rev-vdW-DF2": 0.09, "r²SCAN+rVV10": -0.01, "optB88-vdW": 0.09, "RPBE": 0.57, "range": "0.58 eV, 305% of their mean size (0.10 eV without RPBE)", "signs": "too near zero to tell"}, "reaction_energy_eV": {"rev-vdW-DF2": -0.27, "r²SCAN+rVV10": -0.36, "optB88-vdW": -0.37, "RPBE": -0.27, "range": "0.10 eV, 31% of their mean size (0.10 eV without RPBE)", "signs": "agree"}, "rates": {"about": "By transition-state theory, at kT/h over the highest in free energy of the top and the two sides, with no tunnelling, diffusion or count of equivalent paths. Where two fragments meet, a constant is per site, and is to be multiplied by both coverages. The adsorbate's atoms vibrate harmonically on a rigid slab, with imaginary modes and those under 50 cm⁻¹ raised to that, which understates the entropy of what is loosely bound.", "°C": [200, 300, 400], "forward": {"rev-vdW-DF2_zero_point_change_to_the_top_eV": -0.2, "rev-vdW-DF2_prefactor_over_the_top_at_300_°C_per_s": "7.6e+11", "log10_rate_constant_per_s": {"rev-vdW-DF2": [4.8, 6.1, 6.9], "r²SCAN+rVV10": [3.9, 5.3, 6.3], "optB88-vdW": [5.0, 6.2, 7.1], "RPBE": [3.9, 5.3, 6.3], "range": [1.1, 0.9, 0.8], "range_without_RPBE": [1.1, 0.9, 0.8]}}, "backward": {"rev-vdW-DF2_zero_point_change_to_the_top_eV": -0.03, "rev-vdW-DF2_prefactor_over_the_top_at_300_°C_per_s": "1.2e+12", "log10_rate_constant_per_s": {"rev-vdW-DF2": [0.3, 2.3, 3.8], "r²SCAN+rVV10": [-1.5, 0.8, 2.5], "optB88-vdW": [-0.5, 1.7, 3.2], "RPBE": [-0.5, 1.6, 3.2], "range": [1.8, 1.5, 1.3], "range_without_RPBE": [1.8, 1.5, 1.3]}}, "from_the_gas": {"about": "Of an ideal gas that is trapped at every collision, and then either leaves or takes this step, on 15 sites a nm².", "collisions_per_site_and_s_at_10_Pa": [20000.0, 18000.0, 16000.0], "log10_chance_per_collision": {"rev-vdW-DF2": [-3.3, -3.2, -3.2], "r²SCAN+rVV10": [-2.3, -2.4, -2.5], "optB88-vdW": [-3.4, -3.3, -3.2], "RPBE": [-8.4, -7.5, -6.8], "range": [6.1, 5.1, 4.3], "range_without_RPBE": [1.1, 0.9, 0.7]}}}, "in_rev-vdW-DF2": {"apart": {"NH3*": "N to 1 Si", "H*": "H to 1 Si", "NH2*": "N to 1 Si"}, "along_the_path": {"before": {"eV_against_the_top_on_the_structures_mesh": -0.89, "parting_N1–H4_Å": 1.03, "bonded": "N to 1 Si"}, "top": {"eV_against_the_top_on_the_structures_mesh": 0.0, "parting_N1–H4_Å": 1.49, "bonded": "N to 1 Si; H to 1 Si"}, "after": {"eV_against_the_top_on_the_structures_mesh": -1.1, "parting_N1–H4_Å": 3.65, "bonded": "N to 1 Si; H to 1 Si"}}, "at_the_top": {"bonds_to_the_slab_Å": {"N1–Si(s)": [1.85], "H4–Si(s)": [1.79]}, "own_bonds_Å": {"N1–H2": 1.03, "N1–H3": 1.03}, "bader_charge_e": -0.5, "bader_charges_e": {"N1": -1.31, "H2": 0.38, "H3": 0.38, "H4": 0.05}, "work_function_eV": {"clean": 4.74, "with_it": 4.23}, "largest_move_of_a_slab_atom_Å": 0.21, "wavenumbers_cm-1": "1349i 137 275 400 488 770 786 977 1121 1486 3308 3409", "structure_Å": "N1 0.00 0.00 1.65; H2 0.74 -0.51 2.16; H3 -0.79 0.17 2.28; H4 0.71 1.26 1.30; Si(s) -0.43 -0.76 0.01; Si(s) 1.40 2.39 0.10"}}, "notes": ["No barrier was sought between the gas and its adsorbed state."], "run_times": ["a search for a fragment's poses with the learned potential PET-MAD (112 atoms): 342 s on 16 vCPUs (AMD EPYC).", "a search for a step's saddles with the learned potential PET-MAD (112 atoms): 626 s on 16 vCPUs (AMD EPYC).", "rev-vdW-DF2 search for a saddle and its ends in our DFT code, with the learned potential PET-MAD choosing the steps (112 atoms): 476 s on 16 vCPUs (AMD EPYC).", "rev-vdW-DF2 relaxation of a slab in our DFT code (108 atoms): 33 s on 16 vCPUs (AMD EPYC).", "rev-vdW-DF2 single point on a slab in our DFT code, with a search for lower electronic states, 3 runs (108 to 112 atoms): 26 to 323 s each on 16 vCPUs (AMD EPYC).", "r²SCAN+rVV10 single point on a slab in our DFT code, with a search for lower electronic states, 2 runs (108 to 112 atoms): 128 s each on 16 vCPUs (AMD EPYC).", "optB88-vdW single point on a slab in our DFT code, with a search for lower electronic states, 2 runs (108 to 112 atoms): 47 to 68 s each on 16 vCPUs (AMD EPYC).", "RPBE single point on a slab in our DFT code, with a search for lower electronic states, 2 runs (108 to 112 atoms): 45 to 58 s each on 16 vCPUs (AMD EPYC).", "searches for saddles and their ends with a learned potential, and not DFT (112 atoms): 17 s on one shared H100.", "rev-vdW-DF2 force constants of an adsorbate by finite differences in our DFT code (112 atoms): 584 s on 16 vCPUs (AMD EPYC)."]}